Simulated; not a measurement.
{"formula": "Ti3MoN4", "space_group": "Pm-3m", "property": "surface energy and work function", "of": {"face": "(2 1 0)", "terminations": ["half a plane of Ti2N2, with TiMoN2 at 0.95 Å beneath it as cut", "half a plane of Ti2N2, with TiMoN2 at 0.95 Å beneath it as cut"]}, "method": {"name": "r²SCAN on a slab", "program": "dft", "known_error": "In our r²SCAN tests, work functions were 0.2 eV too low on average and up to 0.7 (37 faces of 16 crystals), and five elements' mean surface energies within 21% of measurement; compounds' are untested."}, "notes": ["The surface stress is rough: in our test on one face of a metal, it went from 0.8 to 1.9 N/m with the mesh and the thickness.", "The cut leaves half of one plane on each side, and a face that ends in a whole plane can have very different values.", "The cut breaks 24.7 Ti–Mo (3.01 Å), 24.7 Ti–Ti (3.01 Å), 22.2 Ti–N (2.13 Å) and 7.4 Mo–N (2.13 Å) bonds per nm², for the two new faces together.", "The slab's two sides end in the same planes, but their atoms may lie differently, so its energy and stress are their means, and any pair of numbers has one for each.", "The slab is bare and stoichiometric. A learned potential (PET-OMat) chose its cut and starting positions, from which r²SCAN relaxed it, with its middle held. A reconstruction may have been missed, and no other thickness was tried."], "caution": "Some of these results are doubtful; see the notes after them.", "values": {"mean_surface_energy_J_per_m2": 2.07, "work_function_eV": [3.03, 3.14], "mean_tensile_surface_stress_averaged_over_directions_N_per_m": 2.1, "outer_atoms_move_out_from_slab_middle_A": [{"Ti": -0.17, "N": 0.0}, {"Ti": -0.03, "N": 0.05}]}, "structure": {"cell": {"a": 4.254}, "sites": [["Ti", "3c", 0, 0.5, 0.5], ["Mo", "1a", 0, 0, 0], ["N", "1b", 0.5, 0.5, 0.5], ["N", "3d", 0.5, 0, 0]], "relaxed_in": "r²SCAN", "starting_structure": "an ordered model of a disordered alloy, made by putting other elements into a structure from the Materials Project or the Crystallography Open Database and relaxing it with the learned potential PET-OMat", "slab": {"atoms": 48, "thickness_A": 11.4, "surface_cell": {"a": 4.25, "b": 9.51, "gamma": 90.0}}}, "ground_state": {"method": "r²SCAN", "program": "dft", "energy_above_hull_meV_per_atom": 95, "magnetic_order": "none"}, "notes_on_the_results": {"notes": ["Relaxed in a learned potential, the crystal itself gains a little by distorting, which may have lowered this surface energy by up to 0.14 J/m².", "Another cut of this face gives 1.98 J/m², as the mean of its two sides."]}, "run_times": {"this_property": ["The learned potential PET-OMat, first guess at the structure, which DFT may not use (8 atoms): 8 s on 4 vCPUs (AMD EPYC).", "The learned potential PET-OMat, screening and relaxations of candidate slabs, 4 runs (at most 112 atoms): from 24 s (1 face) to 44 s (7 faces) on 16 vCPUs (Intel Xeon), summing to 2.2 min.", "r²SCAN relaxation in a fixed cell, 5 runs (cell with vacuum): from 46 s (32 atoms, 54 k-points, 6 steps) to 1.9 min (64 atoms, 27 k-points, 7 steps) on 16 vCPUs (AMD EPYC), summing to 7.0 min.", "r²SCAN single point, 5 runs (cell with vacuum): from 45 s (32 atoms, 117 k-points) to 1.9 min (64 atoms, 65 k-points) on 16 vCPUs, summing to 6.9 min.", "r²SCAN single point, 3 runs (8 atoms): from 30 s (2,574 k-points) to 32 s (2,730 k-points) on 4 vCPUs (AMD EPYC), summing to 93 s.", "Together these used 4.4 vCPU-hours.", "These runs were for 5 cuts of its faces together."]}}